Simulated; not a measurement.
{"formula": "LiCaGdSe3", "space_group": "C2/m", "property": "Mössbauer parameters", "of": {"nucleus": "155Gd"}, "method": {"name": "r²SCAN", "program": "dft", "known_error": "In our tests its isomer shifts missed 17 measured ones by 0.02 mm/s on average, of a range of 0.7."}, "notes": ["The parameters are for atoms at rest. Velocities are for the γ ray of 86.5 keV. The coupling is eQVzz, for the ground level's tabulated quadrupole moment Q of +1270 mb (Stone, IAEA, INDC(NDS)-0833, 2021).", "The isomer shift is against a source in SmPd₃, from the density at the nucleus by a straight line that is fitted to the measured shifts of 17 sites. Thirteen of those sites are in closely related silicides, and none is in an oxide. In our tests on three metals, Vzz was 0.4 to 1.6 times the measured one.", "Spin–orbit coupling is left out, which can move the gradients at and beside Gd. In our tests it moved some heavy elements' by next to nothing, and Bi's in Bi₂Se₃ by over half.", "The gradients are those of the magnetic state, whose order, uneven filling of the orbitals or slight distortion can give a site a gradient or an asymmetry that the structure's symmetry forbids.", "The remaining notes are on the crystal's structure and ground state.", "The gap in r²SCAN is typically 20 to 30% too narrow, by our tests.", "r²SCAN can choose the wrong magnetic order, or give one to a crystal that really has none."], "values": {"sites": {"Gd": {"isomer_shift_mm_per_s": 0.51, "quadrupole_coupling_mm_per_s": 0.26, "Vzz_1e21_V_per_m2": 0.59, "asymmetry": 0.41, "Vzz_axis": "at 67° to its shortest bond (to Se)"}}}, "structure": {"cell": {"a": 17.705, "b": 4.05, "c": 8.465, "beta": 104.19}, "sites": [["Li", "4i", 0.0013, 0, 0.7002], ["Ca", "4i", 0.37, 0, 0.9356], ["Gd", "4i", 0.3338, 0, 0.4061], ["Se", "2a", 0, 0, 0], ["Se", "2d", 0, 0.5, 0.5], ["Se", "4i", 0.1662, 0, 0.3488], ["Se", "4i", 0.177, 0, 0.8335]], "relaxed_in": "r²SCAN", "starting_structure": "a calculated one from the Open Quantum Materials Database"}, "ground_state": {"method": "r²SCAN", "program": "dft", "energy_above_hull_meV_per_atom": 49, "magnetic_order": "antiferromagnetic"}, "notes_on_the_results": {"notes": ["No hyperfine field is given, since in our tests at Eu and Gd its contact part was 3 to 8 times the whole measured field."]}, "run_times": {"this_property": ["r²SCAN single point with electric field gradients (12 atoms, 135 k-points, spin-polarised): 50 s on 16 vCPUs (Intel Xeon)."]}}